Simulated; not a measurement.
{"formula": "La2C", "space_group": "Cmce", "property": "orbital make-up of the electronic states", "method": {"name": "r²SCAN+rVV10, with Löwdin's projections of the states", "program": "our DFT code", "known_error": "In our tests on 61 crystals, our DFT code and VASP agreed within 0.05 eV on a centre and 1 point on a share nine times in ten, but another choice of orbitals often changes a share by 10 to 60% of itself, and typically moves a centre by 0.1 eV, or by 0.3 for an early metal's d and 0.7 for a metal's p."}, "notes": ["Our DFT code projects the states on free atoms' orbitals, made orthogonal by Löwdin's method, and our own script averages over energy, so counts and shares are approximate.", "A shell's centre is the mean energy of the middle 80% of its filled states, over all its element's atoms, and its marks are the means around their 10% and 90% points. Its count includes its share of the bonds, so a formally empty shell has one too.", "Energies are from the Fermi level, and states are counted down to −12 eV, or −17 for La 5d and C 2p. A shell may have gaps between its marks, so its centre is a mean and needn't be a level. Weight in a distant band can pull a mark far out, and the centre too.", "Densities of states are of both spins, and are converged to about 5%, except beside narrow peaks and in dips. Those at the Fermi level are averaged over about 0.1 eV, so beside a steep edge they take in its tail.", "The rest of the states lies in shells that aren't named, such as most elements' outer s, or in no orbital, as between the atoms. Most metals' empty p shells aren't projected on, so their neighbours' counts and shares take in part of that weight.", "The d shell of La is wide enough to take in part of the neighbours' states, so its weight in the filled states and at the Fermi level can be too high.", "The f shell of La is empty in the free atom, so its count is mixed in from other states, and its weight in the filled states and at the Fermi level depends much on the projection."], "structure": {"cell": {"a": 3.712, "b": 6.461, "c": 13.764}, "sites": [["La", "8f", 0, 0.1642, 0.3947], ["C", "4a", 0, 0, 0]], "relaxed_in": "r²SCAN+rVV10", "starting_structure": "a calculated one from the Alexandria database"}, "values": {"filled_shells": {"La 5d": {"electrons_per_atom": 2.1, "centre_eV": null, "lower_mark_eV": null, "upper_mark_eV": -0.3}, "La 4f": {"electrons_per_atom": 0.2, "centre_eV": -1.71, "lower_mark_eV": -5.8, "upper_mark_eV": -0.3}, "C 2p": {"electrons_per_atom": 3.0, "centre_eV": -1.95, "lower_mark_eV": -3.3, "upper_mark_eV": -1.4}}, "states_at_the_fermi_level_per_eV_per_atom": 0.6, "mean_states_per_eV_per_atom_in_ranges_from_the_fermi_level": {"−1.5 to 0 eV": 0.47, "−0.3 to 0 eV": 0.54, "0 to 0.3 eV": 0.82, "0 to 1.5 eV": 0.98}, "shares_at_the_fermi_level_percent": {"La 5d": 75, "La 4f": 6, "C 2p": 5, "the rest": 13}, "states_at_the_fermi_level_per_eV_per_atom_of_its_element": {"La 5d": 0.67, "La 4f": 0.056, "C 2p": 0.089}}, "ground_state": {"method": "r²SCAN+rVV10", "program": "our DFT code", "energy_above_hull_meV_per_atom": 0, "magnetic_order": "none"}, "repeats": [{"of": "the analysis of the shells", "report": ["Where the record gives no value, any figure that this repeat has for it isn't a value either.", "Our own script projected VASP's r²SCAN+rVV10 states of our DFT code's structure on free atoms' orbitals, made orthogonal by Löwdin's method, so counts and shares are approximate.", "Filled states per atom, of the shells that this analysis covers, with their centre, and in brackets their mean energies around the 10% and the 90% mark: La 5d, 2.1 electrons at −1.86 eV (−6.83 to −0.33); La 4f, 0.2 electrons at −1.80 eV (−6.18 to −0.35); C 2p, 3.0 electrons at −1.95 eV (−3.30 to −1.39).", "Energies are from the Fermi level, and states are counted down to −12 eV, or −17 for La 5d and C 2p. A shell may have gaps between its marks, and a little weight in a distant band can pull either one far out. The d shell of La is wide enough to take in part of its neighbours' states, so its count can be too high. The f shell of La is empty in the free atom, so what is counted in it is mixed in from other states, and depends much on the projection."]}, {"of": "the analysis of the Fermi level", "report": ["Where the record gives no value, any figure that this repeat has for it isn't a value either.", "Our own script projected VASP's r²SCAN+rVV10 states of our DFT code's structure on free atoms' orbitals, made orthogonal by Löwdin's method, so counts and shares are approximate.", "States at the Fermi level, per eV and per atom of each element: La 5d 0.675, La 4f 0.060 and C 2p 0.088. So the states there are 75% La 5d, 7% La 4f, 5% C 2p and 14% in other orbitals. The d shell of La is wide enough to take in part of its neighbours' states, so its share can be too high. The f shell of La is empty in the free atom, so its share depends much on the projection.", "All the states, of both spins, per eV and atom: 0.601 at the Fermi level. Below it they average 0.536 over 0.3 eV and 0.466 over 1.5 eV, and above it 0.824 and 0.975.", "Within 1.5 eV of the Fermi level, and averaged over about 0.1 eV, that density is highest (1.48) at +1.00 eV. It is lowest (0.056) at −1.30 eV."]}], "notes_on_the_results": {"notes": ["Part of La 5d lies far down, among the s bands, which pull its lower mark down to −6.8 eV, and can pull its centre too, which comes out at −1.86 eV, so neither is given as a value.", "Within 1.5 eV of the Fermi level the density of states, per eV and atom and averaged over about 0.1 eV, is highest (1.49) at +1.00 eV. Within 1.5 eV of the Fermi level it is lowest (0.057) at −1.30 eV."]}, "run_times": {"this_property": ["Our DFT code, r²SCAN+rVV10 single point with density of states (6 atoms, 363 k-points, 2,000-point k-mesh for the density of states): 19 s on 16 vCPUs (AMD EPYC)."]}}